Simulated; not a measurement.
{"formula": "CsBiBeS3", "space_group": "P2_1/m", "property": "effective masses", "method": {"name": "r²SCAN+rVV10 without spin–orbit coupling or phonons, as the bare bands' conductivity masses, averaged over each edge's carriers at 300 K", "program": "The DFT code and BoltzTraP2 26.3.1", "known_error": "Without spin–orbit coupling, masses in compounds of Tl, Pb, Bi, Po or At can be far off, and in our tests on two lead chalcogenides were about four times the measured ones or more."}, "notes": ["A carrier's mass is the harmonic mean over directions.", "The distance to the next band is the least at one k-point, among the states within 0.1 eV of the edge.", "Spin–orbit coupling on its heavy atoms can change the masses markedly.", "Coordinates of k are in the reciprocal axes of the conventional cell.", "The remaining notes are on the crystal's structure and ground state.", "Without spin–orbit coupling, the gap in r²SCAN+rVV10 of a compound of Pb, Bi or Po can be far wider than the real one, as it is in PbTe and Bi₂Te₃.", "With spin–orbit coupling a gap in r²SCAN+rVV10 is usually too narrow, so it needn't be nearer the real one than the gap without."], "values": {"electron_mass_mₑ": 0.76, "electron_masses_by_direction_mₑ": {"at 4° from [101]": 0.43, "along b": 0.7, "along [10−1]": 5.0}, "electron_density_of_states_mass_mₑ": 1.0, "effective_density_of_conduction_states_at_300_K_per_cm3": 2.6e+19, "conduction_bottom_at": "zone-boundary point k = (0.5, 0, −0.5)", "distance_to_the_next_conduction_band_eV": 0.88, "hole_mass_mₑ": 1.4, "hole_masses_by_direction_mₑ": {"along b": 0.84, "at 18° from the normal to the ab plane": 1.4, "at 18° from a": 5.0}, "hole_density_of_states_mass_mₑ": 3.7, "effective_density_of_valence_states_at_300_K_per_cm3": 1.8e+20, "valence_top_at": "near k = (0.01, 0.21, −0.02)", "distance_to_the_next_valence_band_eV": 0.07}, "structure": {"cell": {"a": 9.36, "b": 3.906, "c": 9.767, "beta": 109.79}, "sites": [["Cs", "2e", 0.232, 0.25, 0.1906], ["Bi", "2e", 0.1434, 0.25, 0.6606], ["Be", "2e", 0.6013, 0.25, 0.0747], ["S", "2e", 0.4744, 0.25, 0.8517], ["S", "2e", 0.8384, 0.25, 0.1319], ["S", "2e", 0.8445, 0.25, 0.5484]], "relaxed_in": "r²SCAN+rVV10", "starting_structure": "a calculated one from the Alexandria database"}, "ground_state": {"method": "r²SCAN+rVV10", "program": "dft", "energy_above_hull_meV_per_atom": 60, "magnetic_order": "none"}, "run_times": {"this_property": ["r²SCAN+rVV10 single point with band energies, 6 runs (12 atoms, 24 k-points): from 7 s (bands at 289 k-points) to 29 s (bands at 320 k-points) on 16 vCPUs, summing to 97 s.", "r²SCAN+rVV10 single point with band energies (12 atoms, 24 k-points, bands at 1 k-point): 11 s on 4 vCPUs (Intel Xeon).", "BoltzTraP2, band interpolation and Boltzmann transport (12 atoms, 3 bands, 708 irreducible k-points): 24 s on 4 vCPUs (Intel Xeon).", "Together these used 28 vCPU-minutes."]}}